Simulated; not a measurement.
{"formula": "C12H11BrO2", "space_group": "P2_1", "property": "electric field gradients and quadrupole couplings", "method": {"name": "r²SCAN+rVV10", "program": "dft", "known_error": "In our tests on 74 crystals, 83 quadrupole couplings of various elements lay typically 10% from the measured ones, and within 25% four times in five, though small ones can be far off."}, "notes": ["The gradients are for atoms at rest. Vzz is the tensor's principal value of largest size. A coupling is the size of eQVzz/h, for the isotope's tabulated quadrupole moment Q (Stone, IAEA, INDC(NDS)-0833, 2021). A site's number counts its element's sites in the structure's order.", "Our tests had no ²H. Where water or a CH₃, NH₃ or NH₄ group turns, a measured coupling is an average, and can be far smaller.", "The remaining notes are on the crystal's structure and ground state.", "In a crystal of molecules, the gap in r²SCAN+rVV10 was typically 35 to 45% narrower than by G₀W₀ in our tests."], "caution": "Some of these results are doubtful; see the notes after them.", "structure": {"cell": {"a": 5.401, "b": 8.893, "c": 10.921, "beta": 91.05}, "sites": [["C", "2a", 0.0083, 0.0079, 0.105], ["C", "2a", 0.0357, 0.9242, 0.7251], ["C", "2a", 0.0428, 0.4485, 0.7802], ["C", "2a", 0.0901, 0.5658, 0.3112], ["C", "2a", 0.1199, 0.8274, 0.2723], ["C", "2a", 0.1448, 0.616, 0.9486], ["C", "2a", 0.2031, 0.8469, 0.4045], ["C", "2a", 0.2493, 0.5, 0.718], ["C", "2a", 0.2912, 0.5743, 0.3881], ["C", "2a", 0.3504, 0.6637, 0.8852], ["C", "2a", 0.3703, 0.7157, 0.4391], ["C", "2a", 0.4046, 0.6079, 0.77], ["H", "2a", -0.0441, 0.4139, 0.1753], ["H", "2a", 0.0593, 0.3268, 0.3138], ["H", "2a", 0.0414, 0.8439, 0.4639], ["H", "2a", 0.1022, 0.6617, 0.0377], ["H", "2a", 0.1704, 0.97, 0.0565], ["H", "2a", 0.227, 0.9263, 0.6937], ["H", "2a", 0.2903, 0.4553, 0.6282], ["H", "2a", 0.2962, 0.9545, 0.419], ["H", "2a", 0.2838, 0.8143, 0.215], ["H", "2a", 0.3766, 0.4705, 0.4194], ["H", "2a", 0.5619, 0.6495, 0.7203], ["O", "2a", 0.018, 0.1863, 0.7402], ["O", "2a", 0.4505, 0.2303, 0.4902], ["Br", "2a", 0.4397, 0.3122, 0.0434]], "relaxed_in": "r²SCAN+rVV10", "starting_structure": "a measured one from the Crystallography Open Database"}, "values": {"sites": {"C1": {"Vzz_1e21_V_per_m2": 3.07, "asymmetry": 0.04}, "C2": {"Vzz_1e21_V_per_m2": 0.86, "asymmetry": 0.35}, "C3": {"Vzz_1e21_V_per_m2": 2.38, "asymmetry": 0.48}, "C4": {"Vzz_1e21_V_per_m2": -4.31, "asymmetry": 0.48}, "C5": {"Vzz_1e21_V_per_m2": 4.5, "asymmetry": 0.15}, "C6": {"Vzz_1e21_V_per_m2": 2.6, "asymmetry": 0.2}, "C7": {"Vzz_1e21_V_per_m2": -0.6, "asymmetry": 0.9}, "C8": {"Vzz_1e21_V_per_m2": 3.08, "asymmetry": 0.04}, "C9": {"Vzz_1e21_V_per_m2": 0.92, "asymmetry": 0.32}, "C10": {"Vzz_1e21_V_per_m2": -3.5, "asymmetry": 0.57}, "C11": {"Vzz_1e21_V_per_m2": 4.64, "asymmetry": 0.23}, "C12": {"Vzz_1e21_V_per_m2": 2.72, "asymmetry": 0.24}, "H1": {"Vzz_1e21_V_per_m2": 2.81, "asymmetry": 0.04, "isotope": "2H", "quadrupole_coupling_size_MHz": 0.194, "highest_NQR_line_MHz": 0.147}, "H2": {"Vzz_1e21_V_per_m2": 2.81, "asymmetry": 0.03, "isotope": "2H", "quadrupole_coupling_size_MHz": 0.194, "highest_NQR_line_MHz": 0.147}, "H3": {"Vzz_1e21_V_per_m2": 2.67, "asymmetry": 0.03, "isotope": "2H", "quadrupole_coupling_size_MHz": 0.185, "highest_NQR_line_MHz": 0.14}, "H4": {"Vzz_1e21_V_per_m2": 2.86, "asymmetry": 0.07, "isotope": "2H", "quadrupole_coupling_size_MHz": 0.197, "highest_NQR_line_MHz": 0.151}, "H5": {"Vzz_1e21_V_per_m2": 2.8, "asymmetry": 0.07, "isotope": "2H", "quadrupole_coupling_size_MHz": 0.193, "highest_NQR_line_MHz": 0.148}, "H6": {"Vzz_1e21_V_per_m2": 2.75, "asymmetry": 0.03, "isotope": "2H", "quadrupole_coupling_size_MHz": 0.19, "highest_NQR_line_MHz": 0.144}, "H7": {"Vzz_1e21_V_per_m2": 2.82, "asymmetry": 0.07, "isotope": "2H", "quadrupole_coupling_size_MHz": 0.195, "highest_NQR_line_MHz": 0.15}, "H8": {"Vzz_1e21_V_per_m2": 2.7, "asymmetry": 0.03, "isotope": "2H", "quadrupole_coupling_size_MHz": 0.186, "highest_NQR_line_MHz": 0.141}, "H9": {"Vzz_1e21_V_per_m2": 2.51, "asymmetry": 0.04, "isotope": "2H", "quadrupole_coupling_size_MHz": 0.174, "highest_NQR_line_MHz": 0.132}, "H10": {"Vzz_1e21_V_per_m2": 2.74, "asymmetry": 0.09, "isotope": "2H", "quadrupole_coupling_size_MHz": 0.189, "highest_NQR_line_MHz": 0.147}, "H11": {"Vzz_1e21_V_per_m2": 2.86, "asymmetry": 0.07, "isotope": "2H", "quadrupole_coupling_size_MHz": 0.197, "highest_NQR_line_MHz": 0.151}, "O1": {"Vzz_1e21_V_per_m2": 15.5, "asymmetry": 0.57, "isotope": "17O", "quadrupole_coupling_size_MHz": 9.61, "highest_NQR_line_MHz": 2.73}, "O2": {"Vzz_1e21_V_per_m2": -16.8, "asymmetry": 0.08, "isotope": "17O", "quadrupole_coupling_size_MHz": 10.4, "highest_NQR_line_MHz": 3.12}, "Br": {"Vzz_1e21_V_per_m2": 73.1, "asymmetry": 0.09, "Vzz_axis": "towards a neighbouring C", "isotope": "79Br", "quadrupole_coupling_size_MHz": 546, "highest_NQR_line_MHz": 273}}}, "ground_state": {"method": "r²SCAN+rVV10", "program": "dft", "energy_above_hull_meV_per_atom": 212, "magnetic_order": "none"}, "notes_on_the_results": {"notes": ["Among the atoms of Br, Vzz lies along 2 different directions.", "By Löwdin's projections, Br's p orbital along the axis of Vzz holds 1.20 electrons, and the two across it 1.94 each on average. These counts move charge from anions to cations, so they compare only between sites with like neighbours, and to about 0.03 electron. In our tests such counts followed large changes of a gradient, but not always those of about 10%.", "Where the asymmetry is near 1, Vzz's sign and axis say little.", "The remaining notes are on the crystal's structure and ground state.", "Its volume ends 8% smaller than in the measured structure from which it began. The calculation leaves out thermal and zero-point expansion."]}, "run_times": {"this_property": ["r²SCAN+rVV10 single point with electric field gradients (52 atoms, 72 k-points): 25 s on 16 vCPUs (AMD EPYC).", "r²SCAN+rVV10 single point (52 atoms, 72 k-points): 36 s on 16 vCPUs (AMD EPYC).", "Together these used 16 vCPU-minutes."]}}